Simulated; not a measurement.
{"formula": "C8H28Cu2N12O6S6", "space_group": "P-1", "property": "electric field gradients and quadrupole couplings", "method": {"name": "r²SCAN+rVV10", "program": "dft", "known_error": "In our tests on 74 crystals, 83 quadrupole couplings of various elements lay typically 10% from the measured ones, and within 25% four times in five, though small ones can be far off."}, "notes": ["The gradients are for atoms at rest. Vzz is the tensor's principal value of largest size. A coupling is the size of eQVzz/h, for the isotope's tabulated quadrupole moment Q (Stone, IAEA, INDC(NDS)-0833, 2021). A site's number counts its element's sites in the structure's order.", "Our tests had no ²H, and no ¹⁴N in a molecule. Where water or a CH₃, NH₃ or NH₄ group turns, a measured coupling is an average, and can be far smaller.", "The remaining notes are on the crystal's structure and ground state.", "r²SCAN+rVV10 puts Cu's and Ag's filled d levels too high, so such a compound's gap is typically 0.6 to 1.1 eV too narrow, and can close."], "caution": "Some of these results are doubtful; see the notes after them.", "values": {"sites": {"Cu": {"Vzz_1e21_V_per_m2": 1.63, "asymmetry": 0.68, "Vzz_axis": "at 60° to its shortest bond (to S)", "isotope": "63Cu", "quadrupole_coupling_size_MHz": 8.65, "highest_NQR_line_MHz": 4.65}, "C1": {"Vzz_1e21_V_per_m2": 3.17, "asymmetry": 0.17}, "C2": {"Vzz_1e21_V_per_m2": 3.17, "asymmetry": 0.24}, "C3": {"Vzz_1e21_V_per_m2": 3.19, "asymmetry": 0.24}, "C4": {"Vzz_1e21_V_per_m2": 3.77, "asymmetry": 0.32}, "O1": {"Vzz_1e21_V_per_m2": -13.7, "asymmetry": 0.25, "isotope": "17O", "quadrupole_coupling_size_MHz": 8.48, "highest_NQR_line_MHz": 2.51}, "O2": {"Vzz_1e21_V_per_m2": -14.0, "asymmetry": 0.83, "isotope": "17O", "quadrupole_coupling_size_MHz": 8.67, "highest_NQR_line_MHz": 2.36}, "O3": {"Vzz_1e21_V_per_m2": -12.3, "asymmetry": 0.65, "isotope": "17O", "quadrupole_coupling_size_MHz": 7.59, "highest_NQR_line_MHz": 2.13}, "N1": {"Vzz_1e21_V_per_m2": -6.94, "asymmetry": 0.43, "isotope": "14N", "quadrupole_coupling_size_MHz": 3.43, "highest_NQR_line_MHz": 2.95}, "N2": {"Vzz_1e21_V_per_m2": -6.34, "asymmetry": 0.51, "isotope": "14N", "quadrupole_coupling_size_MHz": 3.13, "highest_NQR_line_MHz": 2.75}, "N3": {"Vzz_1e21_V_per_m2": -7.74, "asymmetry": 0.32, "isotope": "14N", "quadrupole_coupling_size_MHz": 3.83, "highest_NQR_line_MHz": 3.17}, "N4": {"Vzz_1e21_V_per_m2": -6.77, "asymmetry": 0.39, "isotope": "14N", "quadrupole_coupling_size_MHz": 3.35, "highest_NQR_line_MHz": 2.84}, "N5": {"Vzz_1e21_V_per_m2": -7.2, "asymmetry": 0.32, "isotope": "14N", "quadrupole_coupling_size_MHz": 3.56, "highest_NQR_line_MHz": 2.95}, "N6": {"Vzz_1e21_V_per_m2": -6.66, "asymmetry": 0.39, "isotope": "14N", "quadrupole_coupling_size_MHz": 3.29, "highest_NQR_line_MHz": 2.79}, "H1": {"Vzz_1e21_V_per_m2": 3.28, "asymmetry": 0.18, "isotope": "2H", "quadrupole_coupling_size_MHz": 0.227, "highest_NQR_line_MHz": 0.18}, "H2": {"Vzz_1e21_V_per_m2": 3.61, "asymmetry": 0.18, "isotope": "2H", "quadrupole_coupling_size_MHz": 0.249, "highest_NQR_line_MHz": 0.198}, "H3": {"Vzz_1e21_V_per_m2": 3.06, "asymmetry": 0.19, "isotope": "2H", "quadrupole_coupling_size_MHz": 0.211, "highest_NQR_line_MHz": 0.169}, "H4": {"Vzz_1e21_V_per_m2": 2.95, "asymmetry": 0.18, "isotope": "2H", "quadrupole_coupling_size_MHz": 0.204, "highest_NQR_line_MHz": 0.162}, "H5": {"Vzz_1e21_V_per_m2": 3.34, "asymmetry": 0.17, "isotope": "2H", "quadrupole_coupling_size_MHz": 0.231, "highest_NQR_line_MHz": 0.183}, "H6": {"Vzz_1e21_V_per_m2": 3.13, "asymmetry": 0.16, "isotope": "2H", "quadrupole_coupling_size_MHz": 0.216, "highest_NQR_line_MHz": 0.17}, "H7": {"Vzz_1e21_V_per_m2": 3.4, "asymmetry": 0.17, "isotope": "2H", "quadrupole_coupling_size_MHz": 0.235, "highest_NQR_line_MHz": 0.186}, "H8": {"Vzz_1e21_V_per_m2": 3.24, "asymmetry": 0.16, "isotope": "2H", "quadrupole_coupling_size_MHz": 0.224, "highest_NQR_line_MHz": 0.177}, "H9": {"Vzz_1e21_V_per_m2": 3.37, "asymmetry": 0.17, "isotope": "2H", "quadrupole_coupling_size_MHz": 0.233, "highest_NQR_line_MHz": 0.185}, "H10": {"Vzz_1e21_V_per_m2": 3.67, "asymmetry": 0.12, "isotope": "2H", "quadrupole_coupling_size_MHz": 0.254, "highest_NQR_line_MHz": 0.198}, "H11": {"Vzz_1e21_V_per_m2": 3.09, "asymmetry": 0.17, "isotope": "2H", "quadrupole_coupling_size_MHz": 0.214, "highest_NQR_line_MHz": 0.169}, "H12": {"Vzz_1e21_V_per_m2": 3.55, "asymmetry": 0.15, "isotope": "2H", "quadrupole_coupling_size_MHz": 0.246, "highest_NQR_line_MHz": 0.194}, "H13": {"Vzz_1e21_V_per_m2": 3.33, "asymmetry": 0.17, "isotope": "2H", "quadrupole_coupling_size_MHz": 0.23, "highest_NQR_line_MHz": 0.182}, "H14": {"Vzz_1e21_V_per_m2": 3.88, "asymmetry": 0.12, "isotope": "2H", "quadrupole_coupling_size_MHz": 0.268, "highest_NQR_line_MHz": 0.209}, "S1": {"Vzz_1e21_V_per_m2": 21.3, "asymmetry": 0.28, "isotope": "33S", "quadrupole_coupling_size_MHz": 35.8, "highest_NQR_line_MHz": 18.1}, "S2": {"Vzz_1e21_V_per_m2": 21.2, "asymmetry": 0.16, "isotope": "33S", "quadrupole_coupling_size_MHz": 35.7, "highest_NQR_line_MHz": 17.9}, "S3": {"Vzz_1e21_V_per_m2": 20.7, "asymmetry": 0.42, "isotope": "33S", "quadrupole_coupling_size_MHz": 34.7, "highest_NQR_line_MHz": 17.8}}}, "structure": {"cell": {"a": 5.714, "b": 9.5, "c": 11.888, "alpha": 96.48, "beta": 92.31, "gamma": 102.47}, "sites": [["Cu", "2i", 0.0129, 0.047, 0.402], ["C", "2i", 0.0374, 0.1077, 0.8606], ["C", "2i", 0.0941, 0.3379, 0.2864], ["C", "2i", 0.3007, 0.2686, 0.6288], ["C", "2i", 0.4152, 0.5478, 0.98], ["O", "2i", 0.3023, 0.604, 0.053], ["O", "2i", 0.4127, 0.138, 0.0898], ["O", "2i", 0.4075, 0.5616, 0.8749], ["N", "2i", 0.0256, 0.2066, 0.9477], ["N", "2i", 0.0541, 0.4181, 0.2058], ["N", "2i", 0.1488, 0.3502, 0.6036], ["N", "2i", 0.2039, 0.0307, 0.8669], ["N", "2i", 0.3187, 0.3399, 0.3208], ["N", "2i", 0.4404, 0.3041, 0.7238], ["H", "2i", 0.0309, 0.3146, 0.5347], ["H", "2i", 0.1094, 0.4245, 0.6634], ["H", "2i", 0.1039, 0.7344, 0.0517], ["H", "2i", 0.1173, 0.5895, 0.8265], ["H", "2i", 0.1295, 0.2082, 0.0194], ["H", "2i", 0.1901, 0.4781, 0.1667], ["H", "2i", 0.2135, 0.954, 0.8018], ["H", "2i", 0.3185, 0.0467, 0.9371], ["H", "2i", 0.3502, 0.2733, 0.3779], ["H", "2i", 0.3666, 0.0891, 0.1562], ["H", "2i", 0.4266, 0.3877, 0.7833], ["H", "2i", 0.456, 0.3859, 0.2765], ["H", "2i", 0.4473, 0.7607, 0.2572], ["H", "2i", 0.5096, 0.2337, 0.1176], ["S", "2i", 0.145, 0.7628, 0.6523], ["S", "2i", 0.1637, 0.9205, 0.2568], ["S", "2i", 0.328, 0.117, 0.5385]], "relaxed_in": "r²SCAN+rVV10", "starting_structure": "a calculated one from the Materials Cloud three-dimensional crystals database, as copied in the data set Massive Atomic Diversity"}, "ground_state": {"method": "r²SCAN+rVV10", "program": "dft", "energy_above_hull_meV_per_atom": 53, "magnetic_order": "none"}, "notes_on_the_results": {"notes": ["By Löwdin's projections, Cu's d orbitals hold 9.81 electrons, and dxy + dx²−y² − (dxz + dyz)/2 − dz² is 0.00, with z along the axis of Vzz. These counts move charge from anions to cations, so they compare only between sites with like neighbours, and to about 0.03 electron. A positive imbalance makes Vzz more positive, but uneven p orbitals, which aren't counted, often outweigh it.", "Where the asymmetry is near 1, Vzz's sign and axis say little."]}, "run_times": {"this_property": ["r²SCAN+rVV10 single point with electric field gradients (62 atoms, 80 k-points): 28 s on 16 vCPUs (AMD EPYC).", "r²SCAN+rVV10 single point (62 atoms, 80 k-points): 2.3 min on 16 vCPUs (Intel Xeon).", "Together these used 44 vCPU-minutes."]}}